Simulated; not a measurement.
{"property": "capture of carriers at a defect's level", "host": "silicon", "formula": "Si", "space_group": "Fd-3m", "defect": "Ge on a site of Si next to an interstitial Fe", "symbol": "Ge_Si–Fe_i", "level": "(+1/0)", "series": ["Capture at the levels of Ge_Si–Fe_i in silicon", "Capture at the (+1/0) level of Ge_Si in silicon, alone and with a neighbouring defect", "Capture at the (+1/0) level of Fe_i in silicon, alone and with a neighbouring defect"], "method": "Every value is calculated by DFT, and not measured, in our plane-wave PAW DFT code. Each is under its method's name: the screened hybrid HSE06; DD-r²SCAN, which is r²SCAN with a share of 1/ε∞ = 0.089 of unscreened exact exchange; the middle-range hybrid HISS; or plain r²SCAN, whose gap is too narrow. The cell has 216 sites, on r²SCAN's lattice, with a shifted 2×2×2 k-mesh and smooth cutoffs centred on 390 eV (HSE06 and HISS) and 510 eV (DD-r²SCAN and r²SCAN). Each charge's start came from a search of many sites, shapes and spins in r²SCAN and HSE06, on an earlier build. HSE06 relaxed those starts. To find two states that a downhill path joins, one charge's structure is then given the other charge and relaxed. Each method relaxed both states at those spins, and followed each along the line through the minima, with closed shells kept unpolarised. Lower electronic states were searched for at both minima's structures, and not at the other points. The points take a looser SCF tolerance than the default, which moved a test's energy by under 0.2 meV. Where the carrier leaves its orbital on the defect, the difference of the two curves is extended as a straight line. Levels have Kumagai and Oba's correction (Phys. Rev. B 89, 195205), and count from that method's own band edges. Cross-sections follow Alkauskas, Yan and Van de Walle (Phys. Rev. B 90, 075202), on each method's anharmonic curves. All take HSE06's electron–phonon coupling with the bands within 26 meV of the edge, uncorrected for the cell's charge, and a point charge's Sommerfeld factor at HSE06's harmonic mean mass. That analysis is by our own code. There is no spin–orbit coupling, dispersion term, vibrational entropy or narrowing of the gap by vibrations.", "lab_check": {"result": "This kind missed most of the marks that were set before it was compared with measurements. Only its levels passed. The figures are HSE06's, mostly for Si, Ge and GaN, and no gate oxide or silicon nitride was checked.", "levels": "Passed in HSE06 and DD-r²SCAN, and missed in the other two. 55 of 57 were found, and missed by 0.13 eV on average (10% of the gap), and by up to 0.67. DD-r²SCAN's missed by 0.13, HISS's by 0.18 and r²SCAN's by 0.28. Differences within a host missed by 0.14 eV, which is 90% of their mean size, though those over 0.2 eV had the right sign in 93% of pairs. The only three in oxides (Ga₂O₃ and ZnO) were all about 0.4 eV too shallow (34 to 71% of their depth). HSE06's gaps of GaN and AlN are 8% too narrow, and the other hybrids' 5 to 16% too wide. Oxides' gaps may be further off.", "relaxation_energies": "Missed. 20 were too large by 0.17 eV on average (53% of the measured mean), as an offset and not a factor, and the other hybrids' were larger still. In GaN about 0.07 eV of that comes from how the measured ones are defined. Changes within a host were good to 28%, and those over 0.1 eV had the right sign in 96% of pairs. Ten phonon energies were 37% too low, largely as they leave out the ions beyond the cell.", "light": "Missed. All 16 energies were too low, by 0.45 eV on average (17%; DD-r²SCAN's missed by 12% and HISS's by 11%) and by up to 1.3 in ZnO, though changes over 0.2 eV within a host all had the right sign. Ten widths in GaN were within 11% on average, but their order was unreliable.", "cross_sections": "Missed badly. 30 of 44 got a value. The 16 that release under three times their relaxation energy were off by a median factor of 10, and by up to 10⁵. The other 14 were off by a median factor of about 6,000, and by up to 10¹⁰ or more, nearly all too low, as were all 7 at attractive centres.", "barriers": "Missed. The cross-sections' own had a value for only 11, which missed by 0.02 eV on average, or as much as their size. Of the 16 classical barriers on the curves, 8 were under 0.1 eV, and the rest were 0.12 to 2.3 eV. So a high barrier or a small cross-section here doesn't show that the real capture is slow."}, "known_error": "A random sample, of 69 levels of 25 defects, was repeated in HSE06 in a cell about twice as large, at one k-point. In gaps over 2 eV the levels moved by 0.3% of the gap on average, the relaxation energies by 1.5% of their mean and the barriers by 5% of theirs. In narrower gaps those were 1.3%, 7% and 27%, the last mostly in a few cases. Cross-sections typically moved under twofold, but at worst by over 10⁵ (in Ge). By the later, fuller set of those repeats, about one in nine distances between the minima, and one in seven Huang–Rhys factors, moved by 10% or more. Searching 26 crossings in all coordinates changed their barriers by about 20% of their mean, and lowered 5 by over 0.1 eV. In a small cell, VASP's HSE06 repeated 172 sums of the two relaxation energies to 0.3% of their mean in the wider gaps, and to 0.5% in the narrower. In one more it ended in another electronic state, and was 55% higher. A barrier that rests on an extended curve is rough. Searching 61 defects again, with three times the random moves, found a lower state at 7 of their 183 stable charges (4%).", "definitions": "Q is the mass-weighted distance along the straight line from the higher charge's minimum (x = 0) to the lower's (x = 1). A charge's relaxation energy is its energy at the other's structure above its own minimum. Its phonon energy is from the cell's curvature along Q about that minimum, and its Huang–Rhys factor counts the phonons in its relaxation. A barrier on the curves is the least classical energy at which the two states meet, with the carrier at its band's edge. Tunnelling or a crossing off the line can make a real activation energy far lower, and a repulsive centre's field adds to it. Marcus's is (released − λ)²/4λ, for the mean relaxation energy λ, where the two are within twofold. A capture is inverted if it releases more than the final charge's relaxation energy. Light's energies are vertical ones, between the level and that band's edge. They're given where they lie in the gap and both charges keep the carrier on the defect, and don't show that it glows. A width is at half height, for a Gaussian. It takes one vibration along the line for all those in the cell, and so is narrower than they would give wherever soft and stiff ones both take part. A cross-section is for direct capture by many phonons alone, into one final structure, and is the coefficient over √(3kT/m), with the density-of-states mass. It leaves out capture through excited or hydrogen-like states, other vibrations, Auger capture and light, so a real one can be far larger. The carrier is taken to be in its band, though many oxides trap holes by themselves. A host's atom between the sites, with an empty site beside it, has sometimes just swung aside by about 1 Å, with its bonds whole. A small v is a vacancy.", "notes_with_values_in_HSE06_unless_they_name_another_method": ["Some of these results are doubtful; see the notes after them."], "band_gap_eV": {"HSE06": 1.14, "DD-r²SCAN": 1.15, "HISS": 1.42, "r²SCAN": 0.77}, "level_above_valence_band_eV": {"HSE06": 0.78, "DD-r²SCAN": 0.54, "HISS": 1.19, "r²SCAN": 0.17}, "distance_between_the_minima_u½Å": {"HSE06": 1.09, "DD-r²SCAN": 1.1, "HISS": 1.08, "r²SCAN": 1.06}, "longest_move_of_an_atom_Å": {"HSE06": 0.1, "DD-r²SCAN": 0.1, "HISS": 0.1, "r²SCAN": 0.1}, "states": [{"charge": 1, "net_spin_μB": 3, "structure_in_HSE06": "One Ge lies on a 4-fold site of Si, with 4 Si at 2.39 to 2.43 Å and 1 Fe at 2.82 Å. One Fe lies between the sites, with 9 Si at 2.41 to 2.79 Å and 1 Ge at 2.82 Å. Those two atoms are 2.82 Å apart.", "relaxation_energy_eV": {"HSE06": 0.1, "DD-r²SCAN": 0.1, "HISS": 0.12, "r²SCAN": 0.08}, "phonon_energy_meV": {"HSE06": 27, "DD-r²SCAN": 26, "HISS": 29, "r²SCAN": 24}, "Huang_Rhys_factor": {"HSE06": 3.9, "DD-r²SCAN": 3.8, "HISS": 4.2, "r²SCAN": 3.3}}, {"charge": 0, "net_spin_μB": 2, "structure_in_HSE06": "One Ge lies on a 4-fold site of Si, with 4 Si at 2.39 to 2.42 Å and 1 Fe at 2.80 Å. One Fe lies between the sites, with 9 Si at 2.38 to 2.74 Å and 1 Ge at 2.80 Å. Those two atoms are 2.80 Å apart.", "relaxation_energy_eV": {"HSE06": 0.1, "DD-r²SCAN": 0.1, "HISS": 0.12, "r²SCAN": 0.08}, "phonon_energy_meV": {"HSE06": 27, "DD-r²SCAN": 27, "HISS": 30, "r²SCAN": 25}, "Huang_Rhys_factor": {"HSE06": 3.7, "DD-r²SCAN": 3.6, "HISS": 4.0, "r²SCAN": 3.2}}], "electron_capture": {"reaction": "Ge_Si–Fe_i(+1) + e⁻ → Ge_Si–Fe_i(0)", "centre": "attractive", "energy_released_eV": {"HSE06": 0.36, "DD-r²SCAN": 0.61, "HISS": 0.24, "r²SCAN": 0.6}, "barrier_rests_on_an_extended_curve_in": "DD-r²SCAN and r²SCAN", "barrier_on_the_curves_eV": {"HSE06": 0.2, "DD-r²SCAN": 0.84, "HISS": 0.03, "r²SCAN": 1.03}, "Marcus's_barrier_eV": {"HSE06": 0.17, "DD-r²SCAN": 0.67, "HISS": 0.03, "r²SCAN": 0.86}, "emitted_light_eV": {"HSE06": 0.26, "DD-r²SCAN": 0.51, "HISS": 0.12, "r²SCAN": 0.52}, "its_width_at_0_K_eV": {"HSE06": 0.12, "DD-r²SCAN": 0.12, "r²SCAN": 0.1}, "absorbed_light_that_frees_the_carrier_eV": {"HSE06": 0.47, "DD-r²SCAN": 0.7, "HISS": 0.36, "r²SCAN": 0.68}, "no_cross_section": "No usable electron–phonon coupling was obtained."}, "hole_capture": {"reaction": "Ge_Si–Fe_i(0) + h⁺ → Ge_Si–Fe_i(+1)", "centre": "neutral", "energy_released_eV": {"HSE06": 0.78, "DD-r²SCAN": 0.54, "HISS": 1.19, "r²SCAN": 0.17}, "barrier_rests_on_an_extended_curve_in": "HSE06, DD-r²SCAN, HISS and r²SCAN", "barrier_on_the_curves_eV": {"HSE06": 1.24, "DD-r²SCAN": 0.56, "HISS": "over 2.5", "r²SCAN": 0.03}, "Marcus's_barrier_eV": {"HSE06": 1.12, "DD-r²SCAN": 0.51, "HISS": 2.36, "r²SCAN": 0.03}, "emitted_light_eV": {"HSE06": 0.67, "DD-r²SCAN": 0.44, "HISS": 1.06, "r²SCAN": 0.09}, "its_width_at_0_K_eV": {"HSE06": 0.13, "DD-r²SCAN": 0.12, "HISS": 0.15}, "absorbed_light_that_frees_the_carrier_eV": {"HSE06": 0.88, "DD-r²SCAN": 0.64, "HISS": 1.3, "r²SCAN": 0.25}, "no_cross_section": "No usable electron–phonon coupling was obtained."}, "agreement_between_methods": {"the_level_lies": {"in the gap's upper half": "HSE06 and HISS", "in the gap's lower half": "DD-r²SCAN and r²SCAN"}, "the_lower_barrier_on_the_curves_is": {"the electron's": "HSE06 and HISS", "the hole's": "DD-r²SCAN and r²SCAN"}, "the_electron's_capture_is": {"inverted": "HSE06, DD-r²SCAN, HISS and r²SCAN"}, "the_hole's_capture_is": {"inverted": "HSE06, DD-r²SCAN, HISS and r²SCAN"}, "range_of_λ_among_the_hybrids_as_percent_of_its_mean": 22}, "atoms_in_HSE06": {"orbital_that_takes_the_carrier": "By Löwdin's projections at x = 0.5 and one k-point, which can make like atoms differ, it has 66% on Fe1 (mostly d) and 6% on Si7 (mostly p), and 3% on the half of the atoms that is furthest from the defect.", "bonds_and_near_distances_that_change_most_Å_from_+1_to_0": ["Si6–Fe1 2.464 → 2.378", "Si3–Si7 2.428 → 2.377", "Si11–Fe1 2.788 → 2.737", "Si10–Fe1 2.787 → 2.737", "Si4–Si8 2.417 → 2.370", "Si5–Si9 2.416 → 2.370"], "columns": "atom | place at x = 0, in Å from the defect's middle | move to x = 1, in Å | moments at x = 0 and 1, in μB", "nearest_atoms": ["Fe1 | 0.01 0.01 1.41 | -0.01 -0.01 0.00 | 2.67 2.16", "Ge1 | -0.01 -0.01 -1.41 | 0.01 0.01 0.03 | 0.00 -0.02", "Si1 | -1.41 -1.41 -2.75 | 0.01 0.01 0.01 | 0.00 0.00", "Si2 | 1.39 1.39 -2.75 | 0.00 0.00 0.01 | 0.00 0.00", "Si3 | -1.41 -1.41 2.75 | 0.03 0.03 0.02 | 0.04 0.02", "Si4 | -1.42 1.38 -0.01 | 0.03 0.01 0.02 | 0.04 0.01", "Si5 | 1.38 -1.42 -0.01 | 0.01 0.02 0.02 | 0.04 0.01", "Si6 | 1.44 1.44 2.81 | -0.06 -0.06 -0.05 | 0.02 0.02", "Si7 | 0.01 0.01 4.09 | -0.02 -0.02 0.02 | 0.02 -0.03", "Si8 | 0.01 2.73 1.40 | -0.02 0.01 -0.02 | 0.02 -0.02", "Si9 | 2.73 0.01 1.40 | 0.01 -0.02 -0.02 | 0.02 -0.02", "Si10 | -2.78 -0.01 1.38 | 0.04 0.01 0.01 | 0.00 -0.02", "Si11 | -0.01 -2.78 1.38 | 0.01 0.04 0.01 | 0.00 -0.02", "Si12 | 2.79 2.79 4.16 | -0.05 -0.05 -0.05 | 0.01 0.00"]}, "curves_in_HSE06": {"columns": "x | Q in u½Å | the cell's energy in eV above its own minimum, of Ge_Si–Fe_i(+1) | of Ge_Si–Fe_i(0). Brackets mark a point that the curve leaves out, as one charge's electrons are changing their state there or before it, and a dash one that wasn't obtained.", "points": ["-5.59 | -6.07 | 2.578 | –", "-3.98 | -4.33 | 1.380 | (1.797)", "-2.52 | -2.74 | 0.582 | 1.105", "-1.18 | -1.28 | 0.132 | 0.447", "0.00 | 0.00 | 0.000 | 0.100", "0.25 | 0.27 | 0.006 | 0.057", "0.50 | 0.54 | 0.025 | 0.025", "0.75 | 0.82 | 0.058 | 0.006", "1.00 | 1.09 | 0.104 | 0.000", "2.17 | 2.35 | (0.382) | 0.150", "3.31 | 3.60 | – | 0.621", "4.40 | 4.78 | – | 1.423", "5.49 | 5.97 | – | 2.627"]}, "host_crystal": {"primitive_cell_Å": ["0.0000 2.7221 -2.7221", "-2.7221 -2.7221 0.0000", "0.0000 2.7221 2.7221"], "supercell_matrix": [[-3, -6, -3], [-3, 0, 3], [-3, 0, -3]], "nearest_image_Å": 16.3, "means_over_directions_in_HSE06": {"optical_permittivity": 11.22, "static_permittivity": 11.2}, "masses_of_one_band_and_valley_in_HSE06": {"electron": {"density_of_states": 0.32, "harmonic_mean": 0.26}, "hole": {"density_of_states": 0.57, "harmonic_mean": 0.22}}}, "notes_on_the_results": {"notes_with_values_in_HSE06_unless_they_name_another_method": ["In the search for starts this pair at 0 lay above its separated parts at every Fermi level, so there it isn't bound, and would last only while they can't move."]}, "run_times": ["HSE06 relaxation and search for lower electronic states in our DFT code, 3 runs (217 atoms): 55 to 111 s each on one H100.", "HSE06 in our DFT code: both charges' relaxations, the points of both curves, and the searches for lower electronic states (217 atoms): 772 s on one H100.", "HSE06 relaxation of the perfect supercell, and band edges in the primitive cell, in our DFT code (216 atoms): 16 s on one H200.", "HSE06 electron–phonon couplings with the band edges in our DFT code (217 atoms): 270 s on one H100.", "DD-r²SCAN in our DFT code: both charges' relaxations, the points of both curves, and the searches for lower electronic states (217 atoms): 1,084 s on one H100.", "DD-r²SCAN relaxation of the perfect supercell, and band edges in the primitive cell, in our DFT code (216 atoms): 21 s on one H200.", "HISS in our DFT code: both charges' relaxations, the points of both curves, and the searches for lower electronic states (217 atoms): 931 s on one H100.", "HISS relaxation of the perfect supercell, and band edges in the primitive cell, in our DFT code (216 atoms): 29 s on one H200.", "r²SCAN in our DFT code: both charges' relaxations, the points of both curves, and the searches for lower electronic states (217 atoms): 6,803 s on 32 vCPUs (AMD EPYC 9755).", "r²SCAN relaxation of the perfect supercell, and band edges in the primitive cell, in our DFT code (216 atoms): 48 s on 32 vCPUs (AMD EPYC)."]}